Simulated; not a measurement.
{"formula": "RbErO2", "space_group": "R-3m", "property": "Seebeck coefficient against doping and temperature", "of": {"carriers": "holes"}, "method": {"name": "Boltzmann equation at a constant relaxation time, on r²SCAN's bands with spin–orbit coupling", "program": "VASP 6.6.1 and BoltzTraP2 26.3.1", "known_error": "In our only tests with gaps over 1 eV in r²SCAN, on three oxides and TiCoSb, whose gaps reach 2.2 eV, it fell short of all 14 measured coefficients, typically by a third."}, "notes": ["The bands are VASP's, with its own PAW files, since our DFT code can't give spin–orbit coupling with the PAW files that we made to hold 4f in the core. So their gap without the coupling can differ from the ground state's.", "BoltzTraP2 interpolated the bands from 300 k-points that symmetry leaves distinct, and misses further points near the edges by about 1 meV.", "Each mass is that of one parabolic band with as many holes and the same conductivity or Seebeck coefficient.", "The values without an axis are for grains of all orientations side by side.", "While one sign of carrier conducts, the coefficient depends on how the relaxation time changes with energy, and not on its length. The second set of values has scattering in proportion to the density of states, which in doped crystals missed measurements by more, nearly always falling short, and sometimes had the wrong sign.", "Doping only moves the Fermi level in the static crystal's bands, which is crude at 10²¹ per cm³. Phonon drag and polarons are left out, and whether the crystal can be so doped or so heated isn't calculated.", "The remaining notes are on the crystal's structure and ground state.", "Er is calculated as trivalent, with its 4f electrons held in the core, so their moment and levels are left out. Its PAW file is pslibrary's, regenerated with an added f projector that was set by agreement with VASP.", "The gap in r²SCAN is usually too narrow, but the 4f levels that are left out, above all Pr's and Tb's, can really lie inside a wide gap, and make the real one narrower still."], "caution": "Some of these results are doubtful; see the notes after them.", "structure": {"cell": {"a": 3.435, "c": 19.481}, "sites": [["Rb", "3a", 0, 0, 0], ["Er", "3b", 0, 0, 0.5], ["O", "6c", 0, 0, 0.2247]], "relaxed_in": "r²SCAN", "starting_structure": "a measured one from the Crystallography Open Database"}, "values": {"net_doping_per_cm3": [1e+18, 1e+19, 1e+20, 1e+21], "seebeck_coefficient_microvolt_per_K": {"300 K": [722, 525, 337, 173], "600 K": [838, 640, 443, 251], "900 K": [888, 690, 492, 296]}, "seebeck_coefficient_with_scattering_by_density_of_states_microvolt_per_K": {"300 K": [548, 351, 169, 62], "600 K": [716, 518, 323, 152], "900 K": [805, 607, 410, 224]}, "seebeck_coefficient_by_axis_microvolt_per_K": {"a": {"300 K": [711, 514, 327, 168], "600 K": [834, 636, 439, 248], "900 K": [889, 690, 492, 297]}, "c": {"300 K": [774, 576, 380, 191], "600 K": [852, 654, 455, 259], "900 K": [886, 688, 489, 291]}}, "conductivity_over_relaxation_time_1e18_per_ohm_m_s": {"300 K": [0.013, 0.13, 1.3, 11], "600 K": [0.009, 0.09, 0.9, 8.5], "900 K": [0.0072, 0.072, 0.71, 6.9]}, "conductivity_over_relaxation_time_by_axis_1e18_per_ohm_m_s": {"a": {"300 K": [0.016, 0.16, 1.6, 13], "600 K": [0.01, 0.1, 1.0, 9.7], "900 K": [0.0082, 0.082, 0.82, 7.9]}, "c": {"300 K": [0.007, 0.07, 0.71, 7.5], "600 K": [0.0061, 0.061, 0.61, 5.9], "900 K": [0.005, 0.05, 0.5, 4.8]}}, "fermi_level_below_the_valence_band_top_eV": {"300 K": [-0.13, -0.07, -0.01, 0.07], "600 K": [-0.35, -0.23, -0.12, 0.01], "900 K": [-0.6, -0.42, -0.24, -0.06]}, "conductivity_mass_in_electron_masses": {"300 K": [2.2, 2.2, 2.2, 2.5], "600 K": [3.1, 3.1, 3.1, 3.3], "900 K": [3.9, 3.9, 4.0, 4.1]}, "seebeck_mass_in_electron_masses": {"300 K": [5.9, 5.9, 6.3, 7.6], "600 K": [7.2, 7.2, 7.3, 7.4], "900 K": [7.1, 7.1, 7.1, 7.1]}, "highest_power_factor_over_relaxation_time_1e10_W_per_m_K2_s": {"300 K": 34, "600 K": 53, "900 K": 60}, "doping_at_that_power_factor_per_cm3": {"300 K": 1e+21, "600 K": 1e+21, "900 K": 1e+21}, "seebeck_coefficient_at_that_power_factor_microvolt_per_K": {"300 K": 173, "600 K": 251, "900 K": 296}, "gap_of_these_bands_eV": 4.1}, "ground_state": {"method": "r²SCAN", "program": "our DFT code", "energy_above_hull_meV_per_atom": 0, "magnetic_order_without_4f_moments": "none"}, "notes_on_the_results": {"notes": ["The bands have a gap of 4.10 eV, against a gap of 4.15 eV without spin–orbit coupling. The 4f electrons of Er are held in the core. That leaves out their moments, which would scatter the carriers, and their levels, which may lie in the gap and trap them.", "Within 0.3 eV of their top, the valence bands have maxima at Γ (one valley), at a point near k = (0.27, 0, 0.99) (6 valleys, 0.06 eV lower), at Γ (one valley, 0.08 eV lower) and at Γ (one valley, 0.17 eV lower). Here k is in the reciprocal axes of the conventional cell. Valleys with a barrier of under 15 meV between them count as one.", "The highest power factor is sought among the dopings of 10¹⁷ to 10²¹ per cm³ that give the coefficient the carriers' own sign, and leave the Fermi level within 0.5 eV of the gap. At 300, 600 and 900 K it is still rising at one of those limits."]}, "run_times": {"this_property": ["VASP, r²SCAN single point, 2 runs (4 atoms): 20 s (81 k-points, light settings) and 47 s (338 k-points) on 4 vCPUs (AMD EPYC).", "VASP, r²SCAN single point with band energies (4 atoms, 196 k-points, bands at 118 k-points): 83 s on 4 vCPUs (AMD EPYC).", "VASP, r²SCAN+SOC single point with band energies, 3 runs (4 atoms, 196 k-points): from 7.0 min (bands at 66 k-points) to 18 min (bands at 177 k-points) on 4 vCPUs, summing to 34 min.", "BoltzTraP2, band interpolation and Boltzmann transport (4 atoms, 4 bands, 300 irreducible k-points): 5 s on 4 vCPUs (AMD EPYC).", "BoltzTraP2, band interpolation and search for valleys (4 atoms, 4 bands, 300 irreducible k-points): 4 s on 4 vCPUs (AMD EPYC).", "Together these used 2.4 vCPU-hours."]}}